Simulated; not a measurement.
{"formula": "Ag5InF8", "space_group": "C2/m", "property": "surface energy and band edges", "of": {"face": "(0 0 1)", "termination": "half a plane of Ag, with F at 1.29 Å beneath it as cut"}, "method": {"name": "r²SCAN on a slab, with HSE06 for the band edges that are marked so", "program": "dft", "known_error": "In our tests on ten faces, ionisation energies were on average 0.4 eV off in HSE06 and 0.8 in r²SCAN, and up to 1.1 and 1.7 too low (MgO), and seven faces' affinities 0.3 and 0.4 eV off on average, and up to 0.9 and 1.2; the surface energy is untested."}, "notes": ["The cut leaves half of one plane on each side, and a face that ends in a whole plane can have very different values.", "The cut breaks 24.8 Ag–F (2.32 to 2.59 Å) bonds per nm², for the two new faces together.", "The slab is bare and stoichiometric. A learned potential (PET-OMat) chose its cut and starting positions, from which r²SCAN relaxed it, with its middle held. A reconstruction may have been missed.", "The remaining notes are on the crystal's structure and ground state.", "r²SCAN puts Cu's and Ag's filled d levels too high, so such a compound's gap is typically 1 to 2 eV too narrow, and can close."], "caution": "Some of these results are doubtful; see the notes after them.", "structure": {"cell": {"a": 9.664, "b": 7.501, "c": 7.235, "beta": 123.35}, "sites": [["Ag", "2a", 0, 0, 0], ["Ag", "4e", 0.25, 0.25, 0], ["Ag", "4i", 0.3977, 0, 0.5967], ["In", "2c", 0, 0, 0.5], ["F", "4i", 0.2465, 0, 0.7699], ["F", "4i", 0.2899, 0, 0.2132], ["F", "8j", 0.0499, 0.1884, 0.332]], "relaxed_in": "r²SCAN", "starting_structure": "a calculated one from the Alexandria database", "slab": {"atoms": 84, "thickness_A": 18.1, "surface_cell": {"a": 7.5, "b": 9.66, "gamma": 90.0}}}, "values": {"surface_energy_J_per_m2": 0.35, "ionisation_energy_eV": 6.46, "electron_affinity_eV": 5.56, "ionisation_energy_hse06_eV": 7.5, "electron_affinity_hse06_eV": 5.17, "gap_at_face_eV": 0.9, "tensile_surface_stress_averaged_over_directions_N_per_m": 0.0, "outer_atoms_move_out_from_slab_middle_A": {"Ag": {"least": -1.24, "greatest": -0.94}}}, "ground_state": {"method": "r²SCAN", "program": "dft", "energy_above_hull_meV_per_atom": 42, "magnetic_order": "none"}, "notes_on_the_results": {"notes": ["Relaxing moves Ag atoms by up to 2.0 Å, so the values are of a face that has rearranged, and may no longer end as it was cut.", "The remaining notes are on the crystal's structure and ground state.", "Another structure of this formula, one built by analogy with a form of ErAg₅F₈, in space group I-4, lies 28 meV per atom below the crystal."]}, "run_times": {"this_property": ["The learned potential PET-OMat, first guess at the structure, which DFT may not use (14 atoms): 12 s on 4 vCPUs (Intel Xeon).", "The learned potential PET-OMat, screening and relaxations of candidate slabs, 3 runs (at most 128 atoms): from 2.3 min (1 face) to 13 min (12 faces) on 16 vCPUs (AMD EPYC), summing to 18 min.", "r²SCAN single point, 11 runs: from 19 s (28 atoms, 72 k-points) to 2.9 min (84 atoms, 15 k-points, cell with vacuum) on 16 vCPUs (Intel Xeon), summing to 15 min.", "r²SCAN single point (14 atoms, 150 k-points): 39 s on 4 vCPUs (Intel Xeon).", "r²SCAN relaxation in a fixed cell, 6 runs (cell with vacuum): from 2.0 min (84 atoms, 8 k-points, 7 steps) to 4.5 min (84 atoms, 12 k-points, 9 steps) on 16 vCPUs (Intel Xeon), summing to 17 min.", "r²SCAN single point with band energies, 3 runs (84 atoms, cell with vacuum): from 2.6 min (15 k-points, bands at 17 k-points) to 3.4 min (12 k-points, bands at 14 k-points) on 16 vCPUs (Intel Xeon), summing to 9.1 min.", "r²SCAN single point with band energies, 2 runs (14 atoms, bands at 1 k-point): 18 s (75 k-points) and 19 s (80 k-points) on 4 vCPUs (Intel Xeon).", "HSE06 single point with band energies (14 atoms, 75 k-points, bands at 2 k-points): 35 s on 16 vCPUs (Intel Xeon).", "HSE06 single point, 2 runs (56 atoms, 6 k-points, cell with vacuum): 4.5 to 5.6 min each on 16 vCPUs (Intel Xeon).", "Together these used 19 vCPU-hours.", "These runs were for 3 cuts of its faces together."]}}